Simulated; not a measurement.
{"formula": "LiPbCeBr6", "space_group": "P-31c", "property": "magnetic ground state among collinear orders", "method": {"name": "r²SCAN+U (U = 1 eV on Ce)", "program": "dft", "known_error": "On oxides and halides of Ce and uranium we have tested it on only two measured magnets, which are too few to give its error."}, "notes": ["The moments are spins alone, and a site's is that within a sphere whose radius is about 0.4 of its atom's shortest bond.", "The values with spin–orbit coupling rest on a further run, with no atom moved and the spins started along c. All the others leave it out. A small change in Ce's spin doesn't show that the coupling matters little.", "The electrons with a U may settle in several states, and this is the lowest that a search found in this cell. The moment on Ce is the spin alone, without the orbital moment, which opposes the spin and is usually larger.", "In our tests on UO₂, CeO₂ and CeF₃, the gap in r²SCAN+U was about 1 to 3 eV too narrow (against the measured gaps in Chen and Kaltsoyannis, J. Phys. Chem. C 126, 11426, 2022; Lukens et al., Chemical Science, 2023; and Itoh et al., Journal of Luminescence, 2009).", "With spin–orbit coupling a gap in r²SCAN+U is usually too narrow, so it needn't be nearer the real one than the gap without."], "caution": "Some of these results are doubtful; see the notes after them.", "structure": {"cell": {"a": 7.216, "c": 13.245}, "sites": [["Li", "2c", "1/3", "2/3", 0.25], ["Pb", "2b", 0, 0, 0], ["Ce", "2d", "2/3", "1/3", 0.25], ["Br", "12i", 0.0163, 0.3581, 0.1285]], "relaxed_in": "r²SCAN+U (U = 1 eV on Ce)", "starting_structure": "a calculated one from the Alexandria database"}, "values": {"magnetic_order": "ferromagnetic", "kind_of_order_is_decided_in_this_method": false, "net_moment_μB_per_formula_unit": 1.0, "magnetisation_T": 0.039, "site_moments_μB": {"Ce": 1.01}, "with_spin_orbit": {"sizes_of_spin_moments_μB": {"Ce": 1.0}, "net_spin_moment_μB_per_formula_unit": 0.99}, "without_it_on_the_same_k_points": {"sizes_of_spin_moments_μB": {"Ce": 1.01}, "net_spin_moment_μB_per_formula_unit": 1.0}}, "ground_state": {"method": "r²SCAN+U", "program": "dft", "energy_above_hull_meV_per_atom": 32}, "notes_on_the_results": {"notes": ["The magnetic order is undecided, since the lowest states are too close to rank with confidence. One of them has opposed spins and no net moment, and the values are for another. The spins lie 7.2 Å or more apart and hardly couple, so they would be paramagnetic at all but the lowest temperatures.", "This is the lowest state found from seven collinear starts. With the full k-points, and relaxed only where that promised a gain, the best other state, in which the share of Ce–Ce pairs that are opposed is none at 7.22 Å and all at 7.82 Å, lies within 0.1 meV per Ce of it."]}}